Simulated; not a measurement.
{"formula": "YMg4Pd2", "space_group": "P4_2/mnm", "property": "orbital make-up of the electronic states", "method": {"name": "r²SCAN, with Löwdin's projections of the states", "program": "our DFT code", "known_error": "In our tests on 61 crystals, our DFT code and VASP agreed within 0.05 eV on a centre and 1 point on a share nine times in ten, but another choice of orbitals often changes a share by 10 to 60% of itself, and typically moves a centre by 0.1 eV, or by 0.3 for an early metal's d and 0.7 for a metal's p."}, "notes": ["Our DFT code projects the states on free atoms' orbitals, made orthogonal by Löwdin's method, and our own script averages over energy, so counts and shares are approximate.", "A shell's centre is the mean energy of the middle 80% of its filled states, over all its element's atoms, and its marks are the means around their 10% and 90% points. Its count includes its share of the bonds, so a formally empty shell has one too.", "Energies are from the Fermi level, and states are counted down to −12 eV, or −17 for Y 4d. A shell may have gaps between its marks, so its centre is a mean and needn't be a level. Weight in a distant band can pull a mark far out, and the centre too.", "Densities of states are of both spins, and are converged to about 5%, except beside narrow peaks and in dips. Those at the Fermi level are averaged over about 0.1 eV, so beside a steep edge they take in its tail.", "The d shell of Y is wide enough to take in part of the neighbours' states, so its weight in the filled states and at the Fermi level can be too high."], "caution": "Some of these results are doubtful; see the notes after them.", "structure": {"cell": {"a": 8.702, "c": 3.824}, "sites": [["Y", "2a", 0, 0, 0], ["Mg", "8i", 0.1692, 0.593, 0], ["Pd", "4f", 0.3149, 0.3149, 0]], "relaxed_in": "r²SCAN", "starting_structure": "a calculated one from the Alexandria database"}, "values": {"filled_shells": {"Y 4d": {"electrons_per_atom": 2.1, "centre_eV": -2.03, "lower_mark_eV": -4.1, "upper_mark_eV": -0.2}, "Pd 4d": {"electrons_per_atom": 9.6, "centre_eV": -3.34, "lower_mark_eV": -4.0, "upper_mark_eV": -2.6}}, "states_at_the_fermi_level_per_eV_per_atom": 0.47, "mean_states_per_eV_per_atom_in_ranges_from_the_fermi_level": {"−1.5 to 0 eV": 0.4, "−0.3 to 0 eV": 0.51, "0 to 0.3 eV": 0.45, "0 to 1.5 eV": 0.49}, "shares_at_the_fermi_level_percent": {"Y 4d": 31, "Pd 4d": 8, "the rest": 62}, "states_at_the_fermi_level_per_eV_per_atom_of_its_element": {"Y 4d": 1.02, "Pd 4d": 0.13}}, "ground_state": {"method": "r²SCAN", "program": "our DFT code", "energy_above_hull_meV_per_atom": 47, "magnetic_order": "none"}, "notes_on_the_results": {"notes": ["Within 1.5 eV of the Fermi level the density of states, per eV and atom and averaged over about 0.1 eV, is highest (0.59) at +0.45 eV. Within 1.5 eV of the Fermi level it is lowest (0.33) at −0.80 eV.", "The rest of the states lies in shells that aren't named, such as most elements' outer s, or in no orbital, as between the atoms. At the Fermi level it is so large that the named shells are a poor description. Most metals' empty p shells aren't projected on, so their neighbours' counts and shares take in part of that weight."]}, "run_times": {"this_property": ["Our DFT code, r²SCAN single point with density of states (14 atoms, 144 k-points, 1,088-point k-mesh for the density of states): 42 s on 16 vCPUs (Intel Xeon)."]}}